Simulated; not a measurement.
{"formula": "Te2Se", "space_group": "Pnnm", "property": "refractive index and optical absorption", "method": {"name": "r²SCAN+rVV10 by independent particles, moved to HSE06's gap, without excitons, local fields, phonons or spin–orbit coupling", "program": "dft", "known_error": "In our test on PbTe, whose gap spin–orbit coupling nearly closes, this method falsely made it a solar cell of 28% efficiency."}, "notes": ["Local fields would lower the index and the absorption most for light polarised perpendicular to its layers. In our tests on four layered semiconductors, that index less the one within the layers was 0.2 to 0.6 too high, so a large birefringence may be half the real one, and a small one many times too small or of the wrong sign. If p, d or f levels of Te form a band edge, spin–orbit coupling mixes them, which can brighten a weak or forbidden transition, though not one that parity forbids, and can shrink the spread between polarisations.", "The remaining notes are on the crystal's structure and ground state.", "The ground state's two gaps alone don't show whether spin–orbit coupling has inverted the bands.", "With spin–orbit coupling a gap in r²SCAN+rVV10 is usually too narrow, unless the bands are inverted, so it needn't be nearer the real one than the gap without."], "caution": "Some of these results are doubtful; see the notes after them.", "values": {"refractive_index_at_long_wavelengths": 4.65, "electronic_permittivity": 21.6, "refractive_index_at_589_nm": 3.82, "refractive_index_at_589_nm_by_polarisation": {"along a": 4.63, "along b": 4.26, "along c": 3.49}, "birefringence_at_long_wavelengths": 1.965, "birefringence_at_589_nm": 1.135, "abbe_number": null, "onset_of_direct_absorption_at_1_per_μm_eV": 1.07, "onset_above_band_gap_eV": 0.52, "onset_of_direct_absorption_at_10_per_μm_eV": 1.42, "direct_absorption_at_589_nm_per_μm": 68, "efficiency_of_an_ideal_solar_cell_0.5_μm_thick_by_direct_absorption_percent": 11.9}, "structure": {"cell": {"a": 5.036, "b": 9.794, "c": 3.962}, "sites": [["Te", "4g", 0.1618, 0.3868, 0], ["Se", "2a", 0, 0, 0]], "relaxed_in": "r²SCAN+rVV10", "starting_structure": "a calculated one from the Alexandria database"}, "ground_state": {"method": "r²SCAN+rVV10", "program": "dft", "energy_above_hull_meV_per_atom": 112, "magnetic_order": "none"}, "notes_on_the_results": {"notes": ["Spin–orbit coupling takes much of HSE06's least direct gap, so this spectrum, which lacks it, may be far from the real one.", "Every transition is moved up by 0.26 eV, which makes the least direct gap 0.61 eV, as in HSE06. The band gap in HSE06 is 0.55 eV, and without phonons nothing is absorbed between the two.", "The transition across r²SCAN+rVV10's least direct gap, at Γ, is forbidden or nearly so: its Kane energy 2|p|²/m is under 0.01 eV. The first transition at that point whose mean Kane energy is 1 eV or more lies 0.63 eV higher.", "Direct absorption that is under 1 per μm, but can still matter in a thick piece, begins at the least direct gap of 0.61 eV.", "Some polarisation reaches 1 per μm at 0.92 eV, and at 1.25 eV all of them do, a spread of 0.33 eV. By axis, it is first reached at 1.25 eV along a, 0.92 eV along b and 1.14 eV along c.", "Up to 8 eV, the mean ε₂, smoothed by 0.1 eV, has peaks of 43 at 1.8 eV, 26 at 2.9 eV and 3.2 at 6.3 eV.", "Light of 589 nm lies above the direct gap, so the index there is the real part of a complex one, which we haven't tested and which can change fast with the wavelength. The mean index doesn't rise from 656 nm to 486, where it is 4.64 and 3.71, so it has no Abbe number.", "Sunlight (AM1.5G) offers 65.0 mA/cm² above the band gap of 0.55 eV, of which a film 500 nm thick on a mirror, with no reflection at its front, absorbs 47.1 by direct transitions. With only the radiative loss of a perfect absorber with that gap, a film's efficiency would be 11.9%.", "Spin–orbit coupling, which is left out, narrows the least direct gap by 0.25 eV, and may move the onsets by as much. A solar cell's efficiency could be far from this one.", "The onsets share the error of HSE06's gap. In our tests on 27 semiconductors to which it gave under 1 eV, HSE06 missed the measured gap by 0.2 eV on average.", "The remaining notes are on the crystal's structure and ground state.", "The crystal lies 112 meV per atom above another structure of this formula, one from our own calculations in space group C2, whose strongest bonds, judged by their lengths, form chains.", "In r²SCAN+rVV10, a gap as narrow as this crystal's is often half the real one, or less."]}, "run_times": {"this_property": ["HSE06 single point with band energies (6 atoms, 108 k-points, bands at 9 k-points): 26 s on 16 vCPUs (AMD EPYC).", "r²SCAN+rVV10 single point with independent-particle optics (6 atoms, 168 k-points, 84-point k-mesh for the optics, 83 bands, k·p interpolation between the k-points): 42 s on 4 vCPUs (AMD EPYC).", "r²SCAN+rVV10 single point with independent-particle optics (6 atoms, 168 k-points, 1 k-point for the optics, 9 empty bands): 22 s on 4 vCPUs (AMD EPYC).", "Together these used 11 vCPU-minutes."]}}